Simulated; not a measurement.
{"fragment": "Ir(C2H4)2(acac)", "formula": "IrC9H15O2", "covered_by": "O*, 14 in the cell, or 7.7 a nm²", "abbreviations": {"acac": "acetylacetonate, C5H7O2"}, "face": "Ir(211)", "about": "Part of a network of reactions for the thermal atomic layer deposition of Ir on itself. The slab was cut from the crystal at rev-vdW-DF2's lattice (a = 3.859 Å), and is 8.5 Å thick, with its lowest 50% of atoms held. It has (111) terraces three atoms wide, between (100) steps. In rev-vdW-DF2's tests of this slab with Cl, CO and an adatom, a finer k-mesh than the energies' moved an energy of adsorption by up to 0.008 eV (0.4%), a wider cell (where the site was the same) by 0.009 eV (0.5%), and more held layers by 0.02 eV (1.2%), where the percentages are of those energies' mean size.", "method": "Plane-wave PAW DFT in our DFT code. rev-vdW-DF2 made the structures and vibrations, from starts that learned potentials proposed, and r²SCAN+rVV10, optB88-vdW and RPBE are single points on those structures. optB88-vdW is close kin to rev-vdW-DF2, so their agreement shows little. RPBE has no dispersion, so it binds large fragments too weakly, to the slab and to each other. A star marks what is adsorbed. Energies are electronic, with no zero-point energy unless they say so. PET-MAD ran with D3 dispersion. The slab is Ir120, with its lowest 60 atoms held, in a cell of 1.82 nm² by 27.5 Å, with a dipole correction. Its k-mesh is 2×2 shifted for structures and 2×2 shifted for energies, which are extrapolated from a Gaussian smearing of 0.2 eV. Each energy had a search for lower electronic states. rev-vdW-DF2's also tested for a magnet, and the other methods have spin only where it found one. In a bond or a structure the slab's atoms are marked (s) and the layer's (l), and z is from the slab's highest atom under the layer alone. Atoms count as bonded within 1.22 times the sum of their covalent radii plus 0.1 Å, and hollows of different stacking aren't told apart. Wavenumbers are with the slab held still, so by the reduced mass the stretch of a bond to one of its atoms is too low, by up to about half where that atom is much the lighter. The layer is held still too, so the stretch of a heavy atom's bond to one of its light atoms can be several times too low. The layer's copies are spectators, and whatever the equation names is added to them. Every structure has that same count, which stay whole on the slab but are arranged anew, and its energy is taken against the layer alone, as its own search arranged it, which needn't be the lowest way. What is added can squeeze the spectators into the rest of a small cell, which can cost more than on a wide face at this coverage. Only a metal atom that is added, bare or in a complex, may bond to spectators, and not if one of its ligands is their like. Any other bond to one counts as another species, and so as another step. Whether such a layer would form, or last at a process's temperature, isn't tested here.", "the_layer_alone_in_rev-vdW-DF2": {"copies_by_their_bonds": {"O to 2 Ir": 10, "O to 3 Ir": 4}}, "known_errors": ["Against 9 binding energies of H, O and small molecules on Ru, Rh and Ir, derived from measurements, the mean absolute error was 0.33 eV (29% of the mean size) in rev-vdW-DF2, 0.49 (43%) in r²SCAN+rVV10, 0.33 (29%) in optB88-vdW and 0.29 (25%) in RPBE. In rev-vdW-DF2, all of them were too strong. RPBE's error is mostly that of NH₃ and two alkanes, which it binds too weakly or not at all. In rev-vdW-DF2, 7 differences between them of over 0.2 eV (0.61 on average) were 25% off, and 100% had the right sign. So rev-vdW-DF2 missed our pass mark (0.2 eV and 25%, with differences under 50% off and 85% right in sign). Trends between faces are barely tested. No measured case had a halogen, a precursor or a large ligand, or was on Mo or a compound.", "In all 26 whole reactions that were checked against tabulated enthalpies (of metal halides, carbonyls and RuO₄), all four methods put the way from the gaseous precursor to the film too far uphill, by a mean 1.6 to 1.9 eV a molecule (47% to 57% of the mean size). Their spread doesn't show this error, and how it's shared among the steps is unknown.", "That check is of clean faces. Among spectators only two values were checked, water's binding among O on Ru and CO's barrier to burning among O on Rh (with 0.44 of a layer, against the measured 0.5), and the mean absolute error was 0.18 eV (20% of the mean size) in rev-vdW-DF2, 0.33 (37%) in r²SCAN+rVV10, 0.18 (21%) in optB88-vdW and 0.27 (30%) in RPBE. These are too few for a pass.", "A lower arrangement may exist. A fragment that is no step's reactant has seldom had such a start.", "Of 161 random states and tops on covered faces, a search twice as long from another seed found one lower by over 0.1 eV for 29 (18%), by 1.12 eV at most, and only a higher one for 25. It found one for 1 of the 2 that had none.", "In 14 random cases with no spin in the narrower cells, VASP's r²SCAN+rVV10 gave the saddles' heights over their two ends within 0.008 eV of this program's on average (1.0% of their mean size), and 0.04 eV at worst."], "search": "The learned potential PET-MAD relaxed 56 starts, and then 32 changes to the lowest. The starts brought the free molecule down onto the layer or into a hole in it, or took its poses from the clean face, so a lower form may lie behind a barrier. Some were set aside, as it broke up (1 start). Another learned potential relaxed the lowest again. DFT relaxed 4 of the proposed structures.", "reaction": "Ir(C2H4)2(acac)(g) → Ir(C2H4)2(acac)*", "its_energy_eV": {"covered": {"rev-vdW-DF2": -2.16, "r²SCAN+rVV10": -2.72, "optB88-vdW": -2.43, "RPBE": 0.12, "range": "2.84 eV, 153% of their mean size (0.56 eV without RPBE)", "signs": "differ, but only by RPBE's"}, "clean": {"rev-vdW-DF2": -3.2, "r²SCAN+rVV10": -3.92, "optB88-vdW": -3.1, "RPBE": -0.46}}, "rise_from_the_clean_face_eV": {"rev-vdW-DF2": 1.04, "r²SCAN+rVV10": 1.19, "optB88-vdW": 0.67, "RPBE": 0.58, "range": "0.61 eV, 70% of their mean size (0.52 eV without RPBE)", "signs": "agree"}, "entrance": "PET-MAD pressed the molecule through the layer onto the slab and lifted it off in several ways, and DFT relaxed only the highest point of the lowest one or two, with the height of its centre held and springs that keep its bonds from stretching far, which can raise it. A point whose layer then moved by over 0.8 Å is passed over, so the easiest way in may be lower. It lay 3.6 Å from the slab, and at -0.93 eV against the free molecule in rev-vdW-DF2. So no clear barrier over the gas was seen, but the potential may hide one further in. The layer moved by up to 0.4 Å in that relaxation, so a point further in may lie higher.", "in_rev-vdW-DF2": {"bonded": "Ir to 1 Ir; Ir to a spectator's O", "bonded_on_the_clean_face": "Ir to 2 Ir; C to 1 Ir (×3); H to 1 Ir; O to 1 Ir (×2)", "bonds_to_the_slab_Å": {"Ir1–Ir(s)": [2.7]}, "own_bonds_Å": {"Ir1–C2": 2.12, "Ir1–C5": 2.15, "C2–C5": 1.42, "Ir1–C8": 2.16, "Ir1–C11": 2.21, "C8–C11": 1.39, "C14–C18": 1.49, "Ir1–O19": 2.07, "C18–O19": 1.3, "C18–C20": 1.39, "C20–C22": 1.4, "C22–C23": 1.5, "Ir1–O27": 2.13, "C22–O27": 1.28}, "bader_charge_e": 0.76, "bader_charges_e": {"Ir1": 1.02, "C2": -0.1, "C5": -0.08, "C8": -0.06, "C11": -0.08, "C14": 0.01, "C18": 0.68, "O19": -1.07, "C20": -0.03, "C22": 0.75, "C23": 0.02, "O27": -1.05}, "work_function_eV": {"the_layer_alone": 6.82, "with_it": 5.34}, "wavenumbers_cm-1": "33 42 56 59 86 94 99 102 120 126 146 155 170 177 207 226 245 249 264 269 372 419 425 439 480 531 532 587 639 676 744 777 780 806 817 922 925 946 951 977 995 998 1003 1012 1013 1016 1017 1185 1185 1187 1194 1256 1264 1335 1339 1359 1397 1412 1421 1426 1427 1429 1477 1503 1509 1533 2920 2947 3001 3013 3019 3031 3034 3040 3059 3062 3089 3112 3116 3123 3134", "to_the_nearest_spectators_Å": ["Ir1–O(l) 2.04", "H17–O(l) 2.35", "H12–O(l) 2.44"], "structure_Å": "Ir1 0.00 0.00 2.61; C2 -0.69 -1.10 4.29; H3 -1.50 -0.56 4.78; H4 0.12 -1.40 4.96; C5 -0.95 -1.86 3.12; H6 -0.34 -2.74 2.88; H7 -1.95 -1.86 2.68; C8 2.04 0.01 3.34; H9 2.52 0.88 2.88; H10 1.99 0.02 4.43; C11 1.88 -1.17 2.61; H12 2.31 -1.25 1.61; H13 1.72 -2.13 3.11; C14 -4.08 1.50 2.51; H15 -4.20 1.86 1.47; H16 -4.65 2.16 3.16; H17 -4.51 0.48 2.52; C18 -2.63 1.46 2.85; O19 -1.95 0.55 2.21; C20 -2.11 2.41 3.73; H21 -2.81 3.16 4.10; C22 -0.77 2.55 4.10; C23 -0.32 3.80 4.80; H24 0.49 3.57 5.51; H25 -1.15 4.29 5.32; H26 0.08 4.49 4.04; O27 0.17 1.71 3.87; Ir(s) 0.15 -0.39 -0.06; O(l) 0.67 1.15 1.06; O(l) -6.42 -0.21 1.36; O(l) 4.03 -2.26 0.22"}, "doubts": ["Some of these results are doubtful; see the notes after them."], "notes_on_the_results": {"doubts": ["On PET-MAD 16 of 112 starts of Ir(C2H4)2(acac)* on the clean face broke up, so it may split as it lands. Its state is only the lowest that stayed whole."]}, "run_times": ["a search for a fragment's layers with the learned potential PET-MAD (158 atoms): 4,424 s on 16 vCPUs (AMD EPYC).", "anneals by molecular dynamics, and relaxations with a learned potential, and not DFT (134 atoms): 85 s on one shared H100.", "relaxations with a learned potential, and not DFT, 2 runs (134 to 161 atoms): 1 to 2 s each on one shared H100.", "rev-vdW-DF2 relaxation of a slab in our DFT code, 8 runs (134 to 161 atoms): 183 to 3,869 s each on 16 vCPUs (AMD EPYC, Intel Xeon).", "rev-vdW-DF2 single point on a slab in our DFT code, with a search for lower electronic states, 7 runs (134 to 161 atoms): 111 to 1,033 s each on 16 vCPUs (AMD EPYC, Intel Xeon).", "a search for a fragment's poses with the learned potential PET-MAD (147 atoms): 2,318 s on 16 vCPUs (AMD EPYC).", "a search for a fragment's poses among spectators with the learned potential PET-MAD (161 atoms): 1,861 s on 16 vCPUs (AMD EPYC).", "r²SCAN+rVV10 single point on a slab in our DFT code, with a search for lower electronic states, 4 runs (134 to 161 atoms): 516 to 2,133 s each on 16 vCPUs (AMD EPYC, Intel Xeon).", "optB88-vdW single point on a slab in our DFT code, with a search for lower electronic states, 4 runs (134 to 161 atoms): 101 to 1,749 s each on 16 vCPUs (AMD EPYC, Intel Xeon).", "RPBE single point on a slab in our DFT code, with a search for lower electronic states, 4 runs (134 to 161 atoms): 115 to 492 s each on 16 vCPUs (AMD EPYC, Intel Xeon).", "rev-vdW-DF2 force constants of an adsorbate by finite differences in our DFT code, 5 runs (161 atoms): 1,523 to 3,687 s each on 16 vCPUs (AMD EPYC, Intel Xeon).", "rev-vdW-DF2 relaxation with a molecule's height held in our DFT code, with the learned potential PET-MAD choosing the steps, 2 runs (161 atoms): 1,861 to 2,547 s each on 16 vCPUs (AMD EPYC, Intel Xeon)."]}